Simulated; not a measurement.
{"molecule": "Zn(OH)2", "what": "The cross section and rate for the ionisation of dihydroxozinc by electrons, with its polarisability, in the gas", "formula": "H2O2Zn", "ligands": {"OH": "hydroxo"}, "about": "Each species is calculated as one molecule in vacuum, in its lowest form found. Molecules are chosen to fill series, and some have never been made.", "series": ["The ions of M(OH)2, in the gas", "The ions of Zn(OH)X, in the gas", "The ions of ZnX2, in the gas", "The ions of ZnH₂₋ₙ(OH)ₙ, in the gas", "The ions of ZnMe₂₋ₙ(OH)ₙ, in the gas", "The ions of ZnEt₂₋ₙ(OH)ₙ, in the gas", "The ions of ZnF₂₋ₙ(OH)ₙ, in the gas", "The ions of ZnCl₂₋ₙ(OH)ₙ, in the gas", "The ions of Zn(OH)₂₋ₙ(acac)ₙ, in the gas", "The ions of Zn(OH)₂₋ₙ(Me-amd)ₙ, in the gas"], "method": {"structure": "The lowest form found of the neutral, a singlet, from starts that the learned potential OrbMol-v2 proposed. It was relaxed in ωB97X-D3(BJ), in PySCF.", "cross_section": "The binary-encounter-Bethe (BEB) model of Kim and Rudd (Phys. Rev. A 50, 3954), a formula with no fitted constant, on the binding and kinetic energies of Hartree–Fock orbitals from PySCF 2.15.1. Those are in def2-TZVP. The level with the largest share (100%) of the orbital that ωB97X-D3(BJ)'s ion lacks is moved to ωB97M-V's vertical ionisation energy, as is any that lies above that, and the others keep Hartree–Fock's energies, which are often too deep. The rates depend strongly on those levels, so they're rougher than the peak. It's the total over all the ions that a collision gives, but leaves out excitation followed by autoionisation. Orbitals of like energies are listed together. Atoms beyond Ne have that basis uncontracted, and SBKJC core potentials, after Huo and Kim (Chem. Phys. Lett. 319, 576). Ionisation from those cores is left out.", "on_G₀W₀'s_levels": "The same sum, on ωB97X-D3(BJ)'s orbitals in that basis, with their binding energies from PySCF's G₀W₀ (density-fitted, by analytic continuation), and with no level moved. Each estimates a band of the photoelectron spectrum, without spin–orbit coupling, though beyond about 20 eV a real band often breaks up into satellites. Levels that DFT puts deeper than 40 eV only keep DFT's energies, and are marked so. A level's make-up is Löwdin's, in the free atoms' orbitals.", "dipole_and_polarisability": "ωB97M-V without its VV10 term, in PySCF, with all electrons in x2c-TZVPPall and diffuse functions. The polarisability is the electronic part alone, from the dipole in small static fields."}, "checks_against_measurements": ["On 13 measured peak cross sections of main-group molecules (etchants, CO2 and halides of Si, Ga, Ge and Sn), BEB on Hartree–Fock's levels is off by a mean of 1.54 Å² (20.6%), and it misses the limits that were set beforehand (20% in values, 50% in their differences, and 85% of those with the right sign). Its mean signed error is -9.8%, and its largest is 3.71 Å². Its differences between related molecules are 38% off, and 10 of the 11 that are clearly not zero have the right sign. On those 13, BEB on G₀W₀'s levels is off by 22.7%, and misses the limits too. On 7 more (alcohols, oxides of nitrogen and C2H2), which are too few to judge, the two are off by 12.5% and 20.6%, or 16.1% and 19.5% with a rough value for SiMe4.", "The rates, and the cross sections away from the peak, aren't checked.", "On 240 measured photoelectron bands up to 20 eV, of 50 small closed-shell molecules with no metal (matched in order), G₀W₀ is off by a mean of 0.24 eV (1.6%) and at most 1.0 eV, which passes the limit of 3% that was set beforehand. On 58 measured first bands of closed shells, many with heavy atoms, G₀W₀ is off by a mean of 0.15 eV (1.3%) and at most 0.5 eV, which passes the limit of 3% that was set beforehand. Radicals' aren't checked.", "On 16 measured polarisabilities (of hydrides, halides, three metallocenes and OsO4), ωB97M-V is off by a mean of 0.31 Å³ (3.6%), which passes the limit of 6% that was set beforehand, as do its trends. It had no case like this one, so this counts as unchecked."], "vertical_ionisation_energy_eV": {"ωB97M-V": 11.23, "PBE0-D3(BJ)": 10.78, "r²SCAN-D4": 10.49, "B2GP-PLYP-D3(BJ)": 11.27, "CCSD(T)": 11.36}, "Hartree–Fock_orbitals_[binding_eV,kinetic_eV,electrons]": [[12.6, 66.5, 4, "moved to the ionisation energy"], [13.1, 58.6, 2], [13.4, 64.6, 2], [16.6, 83.4, 2], [16.8, 60.1, 2], [22.2, 272.3, 4], [22.2, 298.4, 6], [34.7, 74.0, 4], [106.7, 151.1, 6], [158.9, 79.1, 2], [558.5, 794.5, 4]], "BEB_cross_section_Å²": {"12 eV": 0.0942, "15 eV": 0.638, "20 eV": 1.78, "30 eV": 3.63, "50 eV": 5.52, "70 eV": 6.24, "100 eV": 6.49, "200 eV": 5.83, "500 eV": 3.91, "1000 eV": 2.54}, "its_peak": {"eV": 100, "Å²": 6.49}, "BEB_rate_coefficient_for_Maxwellian_electrons_m³_per_s": {"kT = 2 eV": {"value": 8.6e-17, "with_the_methods'_highest_and_lowest_ionisation_energies": [8.1e-17, 1.3e-16]}, "kT = 3 eV": {"value": 8.5e-16, "with_the_methods'_highest_and_lowest_ionisation_energies": [8.1e-16, 1.1e-15]}, "kT = 5 eV": {"value": 6.3e-15, "with_the_methods'_highest_and_lowest_ionisation_energies": [6.1e-15, 7.3e-15]}, "kT = 10 eV": {"value": 3.6e-14, "with_the_methods'_highest_and_lowest_ionisation_energies": [3.6e-14, 4e-14]}}, "on_G₀W₀'s_levels": {"G₀W₀_levels_[binding_eV,kinetic_eV,electrons,make-up]": [[11.3, 73.9, 4, "95% O 2p"], [12.0, 60.3, 2, "96% O 2p"], [12.4, 68.3, 2, "76% O 2p"], [15.3, 136.4, 2, "45% O 2p, 29% Zn 3d"], [15.8, 83.8, 2, "70% O 2p"], [18.1, 290.1, 8, "95% Zn 3d"], [18.7, 195.9, 2, "61% Zn 3d, 31% O 2p"], [30.1, 74.5, 4, "76% O 2s"], [91.0, 150.4, 6, "100% Zn 3p", "DFT's"], [138.3, 78.7, 2, "100% Zn 3s", "DFT's"], [522.4, 793.9, 4, "100% O 1s", "DFT's"]], "BEB_cross_section_Å²": {"12 eV": 0.0741, "15 eV": 0.728, "20 eV": 1.97, "30 eV": 3.93, "50 eV": 5.97, "70 eV": 6.74, "100 eV": 7.03, "200 eV": 6.41, "500 eV": 4.35, "1000 eV": 2.84}, "its_peak": {"eV": 105, "Å²": 7.04}, "BEB_rate_coefficient_for_Maxwellian_electrons_m³_per_s": {"kT = 2 eV": 9.7e-17, "kT = 3 eV": 9.5e-16, "kT = 5 eV": 7e-15, "kT = 10 eV": 4e-14}, "agreement": "Its first level, at 11.32 eV, is 1% above ωB97M-V's vertical ionisation energy. Its peak is 9% above that on Hartree–Fock's levels, and its rate at kT = 3 eV is 12% above theirs."}, "in_ωB97M-V": {"dipole_moment_D": 1.84, "mean_polarisability_Å³": 4.77}, "atoms_in_ωB97X-D3(BJ)_Å": "Zn 0.000 0.000 0.000; O 0.192 -0.069 -1.757; H 0.625 0.686 -2.160; O -0.142 -0.079 1.761; H -0.950 0.282 2.132", "run_times": ["ωB97X-D3(BJ) relaxations of a neutral species, with its vibrations, and its single points in four functionals and with spin–orbit coupling, and its ions at that structure, its Hartree–Fock orbitals and its dipole in small fields, in PySCF (5 atoms): 137 s on 4 vCPUs (AMD EPYC).", "ωB97X-D3(BJ) single points of a neutral and its cation, with the neutral's Hartree–Fock orbitals and G0W0 levels, in PySCF (5 atoms): 19 s on 4 vCPUs (AMD EPYC)."]}